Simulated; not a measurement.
{"formula": "Fe4N", "space_group": "R-3m", "property": "relaxed structure and ground state", "method": {"name": "B3LYP", "program": "dft", "in_general": "The crystal is relaxed with density functional theory in a plane-wave PAW code, using B3LYP, a hybrid functional that was fitted to molecules, with a fifth of exact exchange, with spin. DFT starts from a learned potential's guess (PET-MAD or PET-OMat) where that lies near the starting structure, and from the starting structure too where the guess goes far. A few collinear magnetic orders are tried wherever a moment survives, and the relaxation keeps the starting symmetry unless such an order lowers it. All this is at 0 K, for perfectly ordered crystals, without zero-point energy, spin–orbit coupling, a Hubbard U or long-range dispersion forces. Here r²SCAN relaxes each crystal first and searches its magnetic orders. B3LYP then relaxes it again on a coarser k-mesh, and its energy is corrected to the usual mesh by the change that r²SCAN shows between the two. In HSE06, where we tested it, that leaves an error of about 2 meV per atom in an insulator, and up to 20 in a metal. Where both functionals give a crystal no moments and a gap of over 0.15 eV, and r²SCAN shows that the coarser mesh displaces its structure, that is corrected in the same way.", "caveats": ["This is the accepted structure, with N in an octahedron of Fe. It has also been described in P-43m."]}, "notes": ["B3LYP began from r²SCAN's result, and ran on a coarser k-mesh. Its energy is corrected to the usual mesh by the change that r²SCAN shows between the two, which in a metal leaves it uncertain by 5 to 20 meV per atom."], "structure": {"cell": {"a": 5.693, "c": 6.135}, "sites": [["Fe", "3a", 0, 0, 0], ["Fe", "9e", 0.5, 0, 0], ["N", "3b", 0, 0, 0.5]], "relaxed_in": "B3LYP", "starting_structure": "a calculated one from the Alexandria database", "before_relaxation": {"space_group": "Pm-3m", "cell": {"a": 3.793}, "sites": [["Fe", "1a", 0, 0, 0], ["Fe", "3c", 0, 0.5, 0.5], ["N", "1b", 0.5, 0.5, 0.5]]}}, "values": {"volume_Å3_per_atom": 11.48, "density_g_per_cm3": 6.87, "formation_energy_eV_per_atom": -0.061, "band_gap_eV": 0.0, "magnetic_order": "ferromagnetic", "net_spin_moment_μB_per_formula_unit": 10.97, "largest_atomic_spin_moment_μB": 3.15}, "notes_on_the_results": {"notes": ["Relaxed Fe₄N: space group R-3m, 5 atoms in the primitive cell, 11.48 Å³ per atom, 6.87 g/cm³", "The crystal began in space group Pm-3m with 5 atoms in the primitive cell, and lost some of that symmetry.", "Neighbours: Fe1 has 12 Fe (6 at 2.62 and 6 at 2.85 Å). Fe2 has 2 N at 1.94 Å (180° apart) and 12 Fe (6 at 2.62 and 6 at 2.85 Å). N has 6 Fe at 1.94 Å [NFe₆ octahedron, angles 85 to 95°].", "Formation energy: −0.061 eV per atom, from ferromagnetic bcc Fe (space group Im-3m) and N₂ molecules.", "Magnetism: ferromagnetic, with a net moment of 10.97 μB per formula unit (μ₀M = 2.227 T). The pairs that N bridges at over 140° are Fe–N–Fe at 3.87 Å (180°). The moments within atomic spheres, whose radii are about 0.4 of each atom's shortest bond and so grow with it, are Fe1 3.15, Fe2 2.60 μB. r²SCAN searched the magnetic orders from 11 collinear starts, and its best with opposed spins was then relaxed in B3LYP too. In B3LYP that lies 189 meV per Fe above parallel spins, give or take 25 on these k-meshes. In r²SCAN itself, the best order with opposed spins lies 272 meV per Fe above parallel spins.", "r²SCAN had relaxed the crystal to 10.90 Å³ per atom.", "Band gap (B3LYP): none, so it is a metal."]}, "run_times": {"this_calculation": ["The learned potential PET-OMat, first guess at the structure, which DFT may not use (5 atoms): 9 s on 4 vCPUs (AMD EPYC).", "r²SCAN single point, 17 runs: from 3 s (5 atoms, 9×9×9 k-mesh, light settings) to 36 s (10 atoms, 7×7×7 k-mesh, spin-polarised, light settings) on 4 vCPUs, summing to 3.3 min.", "r²SCAN single point, 3 runs (spin-polarised): from 9 s (5 atoms, 1,694 k-points) to 46 s (5 atoms, 1,404 k-points) on 16 vCPUs, summing to 68 s.", "r²SCAN relaxation, 2 runs (5 atoms, 686 k-points, spin-polarised): 7 s (5 steps) and 15 s (6 steps) on 4 vCPUs (AMD EPYC).", "r²SCAN relaxation (10 atoms, 384 k-points, spin-polarised, 7 steps): 16 s on 16 vCPUs (AMD EPYC).", "r²SCAN single point, 3 runs (5 atoms, spin-polarised): from 10 s to 52 s (both of those: 9×9×9 k-mesh, light settings) on 4 vCPUs, summing to 87 s.", "r²SCAN relaxation (5 atoms, 686 k-points, spin-polarised, 8 steps): 81 s on 4 vCPUs (AMD EPYC).", "B3LYP single point, 4 runs (5 atoms, 256 k-points, spin-polarised): 67 s to 17 min each on 16 vCPUs (Intel Xeon), summing to 35 min.", "PBEsol+U single point, 4 runs (5 atoms, 54 k-points, spin-polarised): 16 s to 2.5 min each on 4 vCPUs, summing to 4.0 min.", "PBEsol+U search for the lowest filling of the orbitals, 2 runs (5 atoms, 54 k-points, spin-polarised, light settings): 41 s to 2.0 min each on 4 vCPUs (AMD EPYC).", "PBEsol+U single point (5 atoms, 54 k-points, spin-polarised): 16 s on 4 vCPUs (Intel Xeon).", "B3LYP relaxation, 3 runs (5 atoms, 256 k-points, spin-polarised): from 8.3 min (4 steps) to 76 min (9 steps) on 16 vCPUs (Intel Xeon), summing to 1.8 h.", "Together these used 40 vCPU-hours."]}}